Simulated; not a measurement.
{"formula": "MgPdCu4", "space_group": "F-43m", "property": "relaxed structure and formation energy", "method": {"name": "r²SCAN", "program": "dft", "known_error": "On alloys and other crystals with few anions or none in our tests, it missed measured formation enthalpies by 0.05 eV per atom and volumes by 1.5% on average. Its competing phases and elements may have used any of our builds. Put on one zero, their energies agreed within 0.13 meV per atom in nine of ten, but about one magnetic run in fifty ended in another state."}, "notes": ["A learned potential took the relaxation's first steps, and DFT finished it. No distortion of lower symmetry was looked for, except any that an order of spins or orbitals brings, so the crystal may be unstable against one.", "The hull is built from a list of measured and predicted phases of these elements, in the same method. Most of those were relaxed by a learned potential and then loosely by DFT, which in a few left the potential's cell as it was.", "In our tests the cohesive energies of 22 transition metals missed by 0.4 eV per atom on average, and a compound carries its elements' errors in proportion.", "The states at the Fermi level are averaged over about 0.1 eV.", "The formation energy is relative to hcp Mg, fcc Pd (ferromagnetic in r²SCAN, unlike the real metal; the moments lower that metal by about 10 meV per Pd atom) and fcc Cu.", "Our list of phases has no other structure of this formula, so none was compared."], "values": {"formation_energy_eV_per_atom": -0.172, "energy_above_hull_meV_per_atom": 67, "cohesive_energy_eV_per_atom": 3.74, "band_gap_eV": 0.0, "states_at_fermi_level_per_eV_per_atom": 0.33, "unenhanced_sommerfeld_coefficient_mJ_per_K2_per_mol_of_atoms": 0.79, "density_g_per_cm3": 8.08, "volume_Å3_per_atom": 13.18, "magnetic_order": "none", "dimensions_of_bonding": 3, "is_polar": false, "nearest_neighbours_Å": {"Cu–Cu": 2.41, "Mg–Cu": 2.82, "Pd–Cu": 2.82}, "neighbours": {"Mg": "12 Cu at 2.82 Å and 4 Pd at 2.95 Å", "Pd": "12 Cu at 2.82 Å and 4 Mg at 2.95 Å", "Cu": "6 Cu at 2.41 Å, 3 Pd at 2.82 Å and 3 Mg at 2.82 Å [icosahedron]"}, "lowest_mixture_of_other_formulas": [{"formula": "Cu", "share_of_atoms": 0.667}, {"formula": "MgPd", "space_group": "Pm-3m", "share_of_atoms": 0.333, "formation_energy_eV_per_atom": -0.717, "structure_is_from": "the Materials Project"}], "energy_above_that_mixture_meV_per_atom": 67}, "structure": {"cell": {"a": 6.813}, "sites": [["Mg", "4a", 0, 0, 0], ["Pd", "4c", 0.25, 0.25, 0.25], ["Cu", "16e", 0.6249, 0.6249, 0.6249]], "relaxed_in": "r²SCAN", "before_relaxation": {"source": "a calculated one from the Alexandria database", "space_group": "F-43m", "cell": {"a": 6.896}, "sites": [["Mg", "4a", 0, 0, 0], ["Pd", "4c", 0.25, 0.25, 0.25], ["Cu", "16e", 0.6248, 0.6248, 0.6248]]}}, "notes_on_the_results": {"notes": ["No lower state came from starting with parallel or opposed spins."]}, "run_times": {"relaxation_and_ground_state": ["The learned potential PET-MAD, first guess at the structure, which DFT may not use (6 atoms): 12 s on 4 vCPUs (Intel Xeon).", "r²SCAN single point, 9 runs: from 5 s (6 atoms, 432 k-points, light settings) to 25 s (12 atoms, 256 k-points, spin-polarised, light settings) on 4 vCPUs, summing to 93 s.", "r²SCAN relaxation (6 atoms, 8×8×8 k-mesh, 5 steps): 10 s on 4 vCPUs (AMD EPYC).", "r²SCAN single point with band energies (6 atoms, 8×8×8 k-mesh, bands at 108 k-points): 11 s on 4 vCPUs (Intel Xeon).", "Together these used 8.4 vCPU-minutes."]}}